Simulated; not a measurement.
{"formula": "Mn2ZnIn", "space_group": "P4/mmm", "property": "magnetic moments under pressure", "method": {"name": "r²SCAN, from cells of slightly less and more volume with the shape and atoms relaxed, at 0 K", "program": "dft", "known_error": "In our tests of r²SCAN on three strongly magnetic metals, the net moment's fall with pressure was within 12% of the measured one in two of them, but three times too small in YFe₂, and in 29 crystals whose d ln m/d ln V was 1 or more, another meta-GGA found no magnetic order in half, and typically differed by a factor of two in the rest."}, "notes": ["r²SCAN can give V, Cr or Mn moments that are too large, or that the real metal lacks, and may then make it far too soft. In one test, on ten metals in which a third or more of the atoms were of those elements and had at least 1 μB, three bulk moduli were 24 to 43% below the measured ones, and the rest within 18%.", "The remaining notes are on the crystal's structure and ground state.", "A non-collinear magnetic order, of which none was calculated, may be lower.", "r²SCAN can give a metal moments that are too large, or that the real one lacks, and can choose the wrong order.", "r²SCAN's large moments on Mn made several metals' volumes over 5% too large in our tests."], "structure": {"cell": {"a": 4.115, "c": 3.874}, "sites": [["Mn", "2e", 0, 0.5, 0.5], ["Zn", "1a", 0, 0, 0], ["In", "1c", 0.5, 0.5, 0]], "relaxed_in": "r²SCAN", "starting_structure": "a guess, made by putting other elements into a known structure and scaling its cell"}, "values": {"log_moment_slope_with_log_volume": 0.53, "hydrostatic_bulk_modulus_GPa": 79.6}, "ground_state": {"method": "r²SCAN", "program": "dft", "energy_above_hull_meV_per_atom": 31, "magnetic_order": "antiferromagnetic"}, "notes_on_the_results": {"notes": ["With 2% less and more volume (steps of 0.02 in ln V), and the shape and atoms relaxed, in the same magnetic order, the pressure changes by +1.67 and −1.52 GPa, which is a bulk modulus of 79.6 GPa. Each 1% of volume changes a by 0.34% and c by 0.33%.", "The integral of the spin density's size, which is 2.08 μB per atom, changes by −1.07% when squeezed and by +1.04% when stretched, so d ln m/d ln V is 0.53."]}, "run_times": {"this_property": ["r²SCAN relaxation in a fixed cell, 7 runs (16 atoms, 7×7×7 k-mesh, spin-polarised): from 14 s to 33 s (both of those: 1 step) on 16 vCPUs, summing to 3.2 min."]}}